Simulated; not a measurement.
{"fragment": "CHCNH", "formula": "C2H2N", "face": "Pt(111)", "about": "Part of a network of reactions for the thermal atomic layer deposition of Pt on itself. The slab was cut from the crystal at rev-vdW-DF2's lattice (a = 3.954 Å), and is 6.8 Å thick, with its lowest 50% of atoms held. In rev-vdW-DF2's tests of this slab with Cl, CO and an adatom, a finer k-mesh than the energies' moved an energy of adsorption by up to 0.02 eV (1.5%), a wider cell (where the site was the same) by 0.03 eV (1.7%), and more held layers by 0.04 eV (2.7%), where the percentages are of those energies' mean size.", "method": "Plane-wave PAW DFT. rev-vdW-DF2 made the structures and vibrations, from starts that learned potentials proposed, and r²SCAN+rVV10, optB88-vdW and RPBE are single points on those structures. optB88-vdW is close kin to rev-vdW-DF2, so their agreement shows little, and RPBE has no dispersion, so it binds large fragments too weakly. A star marks what is adsorbed. Each fragment is alone in its cell on a clean face, where a film that grows is crowded and rough. Energies are electronic, with no zero-point energy unless they say so. The slab is Pt76, with its lowest 38 atoms held, in a cell of 1.29 nm² by 22.5 Å, with a dipole correction. Its k-mesh is 2×2 shifted for structures and 3×3 shifted for energies, which are extrapolated from a Gaussian smearing of 0.2 eV. Each energy had a search for lower electronic states. rev-vdW-DF2's also tested for a magnet, and the other methods have spin only where it found one. Free molecules and solids were relaxed in rev-vdW-DF2 too, in cells and meshes of their own, and each method has one cutoff for them and the slab. Atoms count as bonded within 1.22 times the sum of their covalent radii plus 0.1 Å, and hollows of different stacking aren't told apart. Wavenumbers are with the slab held still, so by the reduced mass the stretch of a bond to one of its atoms is too low, by up to about half where that atom is much the lighter.", "search": "The learned potential PET-MAD relaxed 112 starts, which were made by docking it at random sites. It then tried 64 changes to the lowest. Another learned potential relaxed 144 more starts. DFT relaxed 3 of the proposed structures.", "known_errors": ["Against 9 binding energies of H, O and small molecules on Ru, Rh and Ir, derived from measurements, the mean absolute error was 0.33 eV (29% of the mean size) in rev-vdW-DF2, 0.49 (43%) in r²SCAN+rVV10, 0.33 (29%) in optB88-vdW and 0.29 (25%) in RPBE. In rev-vdW-DF2, all of them were too strong. RPBE's error is mostly that of NH₃ and two alkanes, which it binds too weakly or not at all. In rev-vdW-DF2, 7 differences between them of over 0.2 eV (0.61 on average) were 25% off, and 100% had the right sign. So rev-vdW-DF2 missed our pass mark (0.2 eV and 25%, with differences under 50% off and 85% right in sign). Trends between faces are barely tested. No measured case had a halogen, a precursor or a large ligand, or was on Mo or a compound.", "A random 75 early fragments were searched again, about three times as hard and from another seed. In rev-vdW-DF2 that found a state over 0.1 eV lower (3% of a mean formation energy) in 6 of them, by at most 0.8 eV. The larger ones among them had had about 50 to 65 starts on PET-MAD, where later ones have 112."], "formation_energy_eV": {"reaction": "2 CH4(g) + NH3(g) → CHCNH* + 4.5 H2(g)", "rev-vdW-DF2": 2.78, "r²SCAN+rVV10": 3.01, "optB88-vdW": 2.79, "RPBE": 3.72, "range": "0.94 eV, 31% of their mean size (0.23 eV without RPBE)", "signs": "agree"}, "in_rev-vdW-DF2": {"bonded": "C to 2 Pt; C to 1 Pt", "bonds_to_the_slab_Å": {"C1–Pt(s)": [2.06, 2.06], "C3–Pt(s)": [2.04]}, "own_bonds_Å": {"C1–H2": 1.1, "C1–C3": 1.45, "C3–N4": 1.25, "N4–H5": 1.02}, "bader_charge_e": -0.04, "bader_charges_e": {"C1": -0.12, "H2": 0.1, "C3": 0.68, "N4": -1.1, "H5": 0.4}, "work_function_eV": {"clean": 5.95, "with_it": 5.82}, "d_band_centre_of_the_bonded_atoms_when_clean_eV": -2.18, "largest_move_of_a_slab_atom_Å": 0.15, "wavenumbers_cm-1": "75 178 271 350 450 522 631 651 780 932 1045 1083 1650 2986 3393", "poses_and_their_eV_above_it_on_the_structures_mesh": [["C to 2 Pt; C to 1 Pt", 0.0], ["C to 2 Pt (×2); N to 1 Pt", 0.21], ["C to 2 Pt (×2); N to 1 Pt", 0.36]], "structure_Å": "C1 0.00 0.00 1.61; H2 0.29 0.68 2.43; C3 -0.56 -1.29 1.96; N4 -0.78 -1.81 3.08; H5 -1.19 -2.75 3.11; Pt(s) -1.17 0.82 0.13; Pt(s) 1.40 -0.29 0.13; Pt(s) -0.90 -2.08 0.11"}, "run_times": ["a search for a fragment's poses with the learned potential PET-MAD (81 atoms): 483 s on 16 vCPUs (AMD EPYC).", "relaxations with a learned potential, and not DFT (81 atoms): 22 s on one shared H100.", "rev-vdW-DF2 relaxation of a slab, 4 runs (76 to 81 atoms): 85 to 185 s each on 16 vCPUs (AMD EPYC, Intel Xeon).", "rev-vdW-DF2 single point on a slab, with a search for lower electronic states, 3 runs (76 to 81 atoms): 46 to 645 s each on 16 vCPUs (AMD EPYC, Intel Xeon).", "r²SCAN+rVV10 single point on a slab, with a search for lower electronic states, 2 runs (76 to 81 atoms): 208 to 605 s each on 16 vCPUs (AMD EPYC, Intel Xeon).", "optB88-vdW single point on a slab, with a search for lower electronic states, 2 runs (76 to 81 atoms): 71 to 113 s each on 16 vCPUs (AMD EPYC, Intel Xeon).", "RPBE single point on a slab, with a search for lower electronic states, 2 runs (76 to 81 atoms): 78 to 82 s each on 16 vCPUs (AMD EPYC).", "rev-vdW-DF2 force constants of an adsorbate by finite differences in the DFT code (81 atoms): 1,072 s on 16 vCPUs (Intel Xeon)."]}